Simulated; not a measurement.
{"subject": "Diffusion of Ta along the Σ9 (221)[1-10] symmetric tilt boundary of Mo (bcc)", "series": ["Solutes and the host's own atoms diffusing along the Σ9 (221)[1-10] symmetric tilt boundary of Mo (bcc), in which the moving element changes", "Diffusion of Ta along grain boundaries of Mo (bcc), in which the boundary changes", "Diffusion of Ta along the Σ9 (221)[1-10] symmetric tilt boundary of metals, in which the host changes"], "method": "Plane-wave PAW r²SCAN, at a cutoff of 450 eV, with no spin–orbit coupling, zero-point energy, tunnelling or entropy. The periodic cell has 144 sites and one defect, 9.5 Å from its images. Its size is fixed, as are the atoms at its second boundary, 12.9 Å away. The perfect crystal's cell has 128 sites, and meshes that are about as dense. A learned potential proposed the defect's forms and the hops between them, some of several atoms at once, within about 4.5 Å of the boundary. An optimiser of ours then relaxed on r²SCAN's forces the forms that might be lowest, and the forms and saddles of the lowest routes, aiming at 0.03 eV/Å, on 4 k-points and with a Gaussian smearing of 0.25 eV. Those runs had no spin. It passed by those of the host's hops that the potential, corrected by the case's DFT results, put about 0.3 eV or more under their route's top. For some lesser hop it found only a path that stays under the route's top, and no saddle. Hops in which atoms pass from site to site in a ring round the cell were left out. Each relaxed hop was traced from end to end, in steps that move no atom by more than about 1 Å, so a short one may have no points but its ends and its top. No frequencies were calculated. Each energy is a single point on 26 k-points, with a search for lower electronic states, extrapolated from a smearing of 0.15 eV. There the program solves a few k-points and interpolates to the rest, and the search's trials take a coarser mesh. The other methods are such single points on r²SCAN's deciding structures, on 26 k-points, scaled to their own volume of Mo: PBEsol (300 eV, lengths × 0.9932) and RPBE (300 eV, lengths × 1.008). Lengths, charges and moments are r²SCAN's. A route is a chain of hops that carries Ta on without end, at least partly along the named direction, and its migration barrier is its highest point over that defect's lowest form. A guest and its vacancy or extra atom travel together, within about half the cell's width, so routes on which they part are left out. Each activation energy counts from the lowest state in its own cell, so where the boundary binds the mover it can have a higher one than the crystal and still carry more. An activation energy adds the cost of forming that defect from the lowest state of Ta in the same cell, with the host's atoms taken from or given to the perfect crystal.", "known_errors": "In random cases without a gap, a second search, twice as hard and on another potential, changed the easiest direction's value by 0.03 eV on average (2% of the mean value), and by over 0.1 eV in 4 of 32, and the other direction's by 0.02 eV on average (1% of the mean value), and by over 0.1 eV in 3 of 32. In tests, mostly of metals' grain boundaries, a new search in a cell of about twice the area changed the easiest direction's value by 0.15 eV on average (8% of the mean value), and by over 0.1 eV in 7 of 12, and the other direction's by 0.13 eV on average (6% of the mean value), and by over 0.1 eV in 3 of 11. One ordered boundary or interface at 0 K isn't a real one, which is more disordered and has many routes.", "lab_check": "This sort missed its lab check, of activation energies in metals. Differences between guests in one metal were off by 0.41 eV, or 148% of their measured size. Differences between metals' self-diffusion were off by 0.50 eV, or 54% of their measured size. Most guests' measurements are of the triple product, which includes segregation, and were compared with the route's top over the guest in the perfect crystal. The median of three of our higher-energy boundaries stood for a polycrystal. Each was taken in its easiest direction, though a real polycrystal needs the harder ones too.", "clean_boundary": {"method": "r²SCAN", "crystal": "bcc", "sigma": 9, "disorientation_deg": 38.94, "energy_J_m2": 2.258, "excess_volume_A": 0.25, "work_of_separation_J_m2": 4.32, "roomiest_hole_radius_A": 2.11, "roomiest_hole_radius_in_the_bulk_A": 1.76, "repeat_in_coincidence_cells": 1, "found_by": "A search of 2,427 trials on interatomic potentials, ranked by the learned PET-MAD, varied the grains' slide, the boundary's number of atoms and its repeat, at the crystal's composition. r²SCAN relaxed the lowest candidates, and this is the lowest of those that ended soundly, or the simplest that ties with it. Another form lies within 3% of its energy."}, "doubts": ["Some of these results are doubtful; see the notes after them."], "in_the_perfect_crystal": [{"defect": "Ta on a site", "searched": {"PET-MAD": {"starts": 5, "forms": 1}, "r²SCAN": {"forms": 1}}, "forms": [{"form": "A", "Ta": {"neighbours_A": {"Mo": [2.75, 2.75, 2.75, 2.75, 2.75, 2.75, 2.75, 2.75, 3.15, 3.15, 3.15, 3.15, 3.15, 3.16]}, "next_atom_beyond_those_A": 4.46, "Voronoi_volume_A3": 15.9, "from_the_nearest_Mo_site_A": 0.0, "Bader_charge_e": 0.61}, "over_the_lowest_form_eV": {"r²SCAN": 0.0}}], "lowest_form_over_the_lowest_state_of_Ta_here_eV": {"r²SCAN": 0.0, "PBEsol": 0.0, "RPBE": 0.0}}, {"defect": "Ta in place of Mo, with one Mo vacancy", "searched": {"PET-MAD": {"starts": 25, "forms": 6, "paths": 16}, "r²SCAN": {"forms": 5, "paths": 3, "further_tops_looked_at": 1}}, "forms": [{"form": "A", "Ta": {"neighbours_A": {"Mo": [2.75, 2.75, 2.75, 2.75, 2.75, 2.75, 2.76, 2.77, 3.15, 3.15, 3.15, 3.15, 3.16, 3.16]}, "next_atom_beyond_those_A": 4.46, "Voronoi_volume_A3": 16.0, "from_the_nearest_Mo_site_A": 0.0, "Bader_charge_e": 0.61}, "emptiest_Mo_site_before_it_was_emptied": {"neighbours_A": {"Mo": [2.73, 2.73, 2.73, 2.73, 2.73, 2.73, 2.73, 2.73, 3.15, 3.15, 3.15, 3.15, 3.15, 3.15]}, "next_atom_beyond_those_A": 4.46, "Voronoi_volume_A3": 15.6}, "nearest_atom_to_that_site_now_A": 2.7, "Ta_to_that_A": 5.22, "over_the_lowest_form_eV": {"r²SCAN": 0.0}}, {"form": "B", "Ta": {"neighbours_A": {"Mo": [2.75, 2.75, 2.75, 2.75, 2.75, 2.75, 2.76, 2.76, 3.15, 3.15, 3.15, 3.15, 3.16, 3.16]}, "next_atom_beyond_those_A": 4.45, "Voronoi_volume_A3": 15.9, "from_the_nearest_Mo_site_A": 0.01, "Bader_charge_e": 0.62}, "emptiest_Mo_site_before_it_was_emptied": {"neighbours_A": {"Mo": [2.73, 2.73, 2.73, 2.73, 2.73, 2.73, 2.73, 2.73, 3.15, 3.15, 3.15, 3.15, 3.15, 3.15]}, "next_atom_beyond_those_A": 4.46, "Voronoi_volume_A3": 15.6}, "nearest_atom_to_that_site_now_A": 2.7, "Ta_to_that_A": 4.44, "over_the_lowest_form_eV": {"r²SCAN": 0.01}}, {"form": "C", "Ta": {"neighbours_A": {"Mo": [2.75, 2.75, 2.75, 2.75, 2.75, 2.75, 2.76, 2.76, 3.15, 3.15, 3.15, 3.16, 3.16, 3.16]}, "next_atom_beyond_those_A": 4.45, "Voronoi_volume_A3": 16.0, "from_the_nearest_Mo_site_A": 0.01, "Bader_charge_e": 0.61}, "emptiest_Mo_site_before_it_was_emptied": {"neighbours_A": {"Mo": [2.73, 2.73, 2.73, 2.73, 2.73, 2.73, 2.73, 2.73, 3.15, 3.15, 3.15, 3.15, 3.15, 3.15]}, "next_atom_beyond_those_A": 4.46, "Voronoi_volume_A3": 15.6}, "nearest_atom_to_that_site_now_A": 2.68, "Ta_to_that_A": 5.45, "over_the_lowest_form_eV": {"r²SCAN": 0.05}}, {"form": "D", "Ta": {"neighbours_A": {"Mo": [2.73, 2.73, 2.73, 2.76, 2.77, 2.77, 2.82, 3.1, 3.1, 3.1, 3.19, 3.19, 3.19]}, "next_atom_beyond_those_A": 4.37, "Voronoi_volume_A3": 17.7, "from_the_nearest_Mo_site_A": 0.08, "Bader_charge_e": 0.65}, "emptiest_Mo_site_before_it_was_emptied": {"neighbours_A": {"Mo": [2.73, 2.73, 2.73, 2.73, 2.73, 2.73, 2.73, 2.73, 3.15, 3.15, 3.15, 3.15, 3.15, 3.15]}, "next_atom_beyond_those_A": 4.46, "Voronoi_volume_A3": 15.6}, "nearest_atom_to_that_site_now_A": 2.65, "Ta_to_that_A": 2.65, "over_the_lowest_form_eV": {"r²SCAN": 0.06}}], "lowest_form_over_the_lowest_state_of_Ta_here_eV": {"r²SCAN": 3.06, "PBEsol": 2.98, "RPBE": 2.76}, "main_hops": [{"hop": 1, "between_forms": ["D", "D"], "atoms_that_move_A": [["Ta", 2.56]], "Ta_at_the_top": {"neighbours_A": {"Mo": [2.7, 2.7, 2.7, 2.7, 2.7, 2.7]}, "next_atom_beyond_those_A": 3.39, "Voronoi_volume_A3": 19.8, "Bader_charge_e": 0.66}, "top_over_its_two_ends_eV": {"r²SCAN": [1.34, 1.34]}, "top_over_the_lowest_form_eV": {"r²SCAN": 1.4}}, {"hop": 2, "between_forms": ["B", "D"], "atoms_that_move_A": [["Mo", 2.68]], "Mo_at_the_top": {"neighbours_A": {"Mo": [2.65, 2.66, 2.66, 2.7, 2.71, 2.71]}, "next_atom_beyond_those_A": 3.19, "Voronoi_volume_A3": 19.3, "Bader_charge_e": 0.11}, "top_over_its_two_ends_eV": {"r²SCAN": [1.41, 1.37]}, "top_over_the_lowest_form_eV": {"r²SCAN": 1.42}}], "lowest_route_in_any_direction": {"hops_in_a_repeat": 7, "repeat_A": 2.74, "highest_hop": 2, "migration_barrier_eV": {"r²SCAN": 1.42, "PBEsol": 1.32, "RPBE": 1.26}}}, {"defect": "Ta as an interstitial, or on a site beside an interstitial Mo atom", "not_calculated": "The learned potential put this defect's forms, and any routes that it found, over 1 eV above another's."}], "at_the_boundary": [{"defect": "Ta on a site", "searched": {"PET-MAD": {"starts": 33, "forms": 17}, "r²SCAN": {"forms": 1}}, "forms": [{"form": "A", "Ta": {"height_A": 0.71, "neighbours_A": {"Mo": [2.75, 2.75, 2.87, 2.87, 2.97, 2.97, 3.05, 3.07, 3.17, 3.27, 3.29]}, "next_atom_beyond_those_A": 3.45, "Voronoi_volume_A3": 19.2, "from_the_nearest_Mo_site_A": 0.26, "Bader_charge_e": 0.76}, "over_the_lowest_form_eV": {"r²SCAN": 0.0}}], "lowest_form_over_the_lowest_state_of_Ta_here_eV": {"r²SCAN": 0.0, "PBEsol": 0.0, "RPBE": 0.0}}, {"defect": "Ta in place of Mo, with one Mo vacancy", "searched": {"PET-MAD": {"starts": 292, "forms": 309, "paths": 524}, "r²SCAN": {"forms": 35, "paths": 15, "further_tops_looked_at": 17}}, "forms": [{"form": "A", "Ta": {"height_A": 1.23, "neighbours_A": {"Mo": [2.74, 2.74, 2.8, 2.81, 2.95, 3.09, 3.09, 3.09, 3.13, 3.26, 3.27, 3.34, 3.35]}, "next_atom_beyond_those_A": 3.84, "Voronoi_volume_A3": 19.5, "from_the_nearest_Mo_site_A": 0.59, "Bader_charge_e": 0.67}, "emptiest_Mo_site_before_it_was_emptied": {"height_A": 0.53, "neighbours_A": {"Mo": [2.41, 2.46, 2.58, 2.69, 2.69, 2.8, 2.93, 2.93, 2.93, 2.93, 3.06]}, "next_atom_beyond_those_A": 4.08, "Voronoi_volume_A3": 14.9}, "nearest_atom_to_that_site_now_A": 1.82, "Ta_to_that_A": 1.82, "over_the_lowest_form_eV": {"r²SCAN": 0.0}}, {"form": "B", "Ta": {"height_A": 0.55, "neighbours_A": {"Mo": [2.73, 2.74, 2.77, 2.78, 2.79, 2.79, 2.98, 2.98, 3.11, 3.17, 3.19, 3.26, 3.37]}, "next_atom_beyond_those_A": 4.36, "Voronoi_volume_A3": 17.7, "from_the_nearest_Mo_site_A": 0.01, "Bader_charge_e": 0.53}, "emptiest_Mo_site_before_it_was_emptied": {"height_A": 0.53, "neighbours_A": {"Mo": [2.41, 2.46, 2.58, 2.69, 2.69, 2.8, 2.93, 2.93, 2.93, 2.93, 3.06]}, "next_atom_beyond_those_A": 4.08, "Voronoi_volume_A3": 14.9}, "nearest_atom_to_that_site_now_A": 2.02, "Ta_to_that_A": 2.69, "over_the_lowest_form_eV": {"r²SCAN": 0.49}}, {"form": "C", "Ta": {"height_A": 3.15, "neighbours_A": {"Mo": [2.61, 2.69, 2.69, 2.78, 2.82, 2.82, 2.84, 3.1, 3.21, 3.21, 3.22, 3.26, 3.26]}, "next_atom_beyond_those_A": 3.61, "Voronoi_volume_A3": 17.5, "from_the_nearest_Mo_site_A": 0.11, "Bader_charge_e": 0.65}, "emptiest_Mo_site_before_it_was_emptied": {"height_A": 1.8, "neighbours_A": {"Mo": [2.41, 2.61, 2.68, 2.68, 2.72, 2.84, 2.84, 3.04, 3.08, 3.08]}, "next_atom_beyond_those_A": 3.26, "Voronoi_volume_A3": 16.2}, "nearest_atom_to_that_site_now_A": 1.78, "Ta_to_that_A": 2.65, "over_the_lowest_form_eV": {"r²SCAN": 0.7}}, {"form": "D", "Ta": {"height_A": 0.49, "neighbours_A": {"Mo": [2.45, 2.51, 2.6, 2.71, 2.72, 2.83, 2.91, 2.93, 2.95, 2.95, 3.07]}, "next_atom_beyond_those_A": 3.98, "Voronoi_volume_A3": 15.2, "from_the_nearest_Mo_site_A": 0.05, "Bader_charge_e": 0.29}, "emptiest_Mo_site_before_it_was_emptied": {"height_A": 0.53, "neighbours_A": {"Mo": [2.41, 2.46, 2.58, 2.69, 2.69, 2.8, 2.93, 2.93, 2.93, 2.93, 3.06]}, "next_atom_beyond_those_A": 4.08, "Voronoi_volume_A3": 14.9}, "nearest_atom_to_that_site_now_A": 1.98, "Ta_to_that_A": 4.46, "over_the_lowest_form_eV": {"r²SCAN": 1.0}}, {"form": "E", "Ta": {"height_A": 1.77, "neighbours_A": {"Mo": [2.42, 2.62, 2.69, 2.69, 2.77, 2.88, 2.88, 3.03, 3.09, 3.09]}, "next_atom_beyond_those_A": 3.3, "Voronoi_volume_A3": 16.5, "from_the_nearest_Mo_site_A": 0.11, "Bader_charge_e": 0.5}, "emptiest_Mo_site_before_it_was_emptied": {"height_A": 0.79, "neighbours_A": {"Mo": [2.58, 2.59, 2.6, 2.69, 2.69, 2.8, 3.01, 3.01, 3.01, 3.07, 3.07, 3.26]}, "next_atom_beyond_those_A": 4.17, "Voronoi_volume_A3": 16.2}, "nearest_atom_to_that_site_now_A": 2.34, "Ta_to_that_A": 3.34, "over_the_lowest_form_eV": {"r²SCAN": 2.03}}], "lowest_form_over_the_lowest_state_of_Ta_here_eV": {"r²SCAN": 0.64, "PBEsol": 0.68, "RPBE": 0.62}, "main_hops": [{"hop": 1, "between_forms": ["D", "B"], "atoms_that_move_A": [["Mo", 2.74], ["Ta", 2.67]], "Ta_at_the_top": {"height_A": 0.37, "neighbours_A": {"Mo": [2.62, 2.66, 2.71, 2.74, 2.76, 2.82, 2.98, 3.03, 3.18, 3.3]}, "next_atom_beyond_those_A": 3.59, "Voronoi_volume_A3": 18.1, "Bader_charge_e": 0.54}, "top_over_its_two_ends_eV": {"r²SCAN": [1.1, 1.6]}, "top_over_the_lowest_form_eV": {"r²SCAN": 2.1}}, {"hop": 2, "between_forms": ["E", "C"], "atoms_that_move_A": [["Ta", 2.75], ["Mo", 2.68]], "Ta_at_the_top": {"height_A": 1.83, "neighbours_A": {"Mo": [2.42, 2.58, 2.65, 2.66, 2.66]}, "next_atom_beyond_those_A": 2.93, "Voronoi_volume_A3": 16.3, "Bader_charge_e": 0.48}, "top_over_its_two_ends_eV": {"r²SCAN": [1.21, 2.55]}, "top_over_the_lowest_form_eV": {"r²SCAN": 3.24}}], "lowest_route_along_[1-10]": {"hops_in_a_repeat": 12, "repeat_A": {"[1-10]": 4.46, "[11-4]": 0.0}, "highest_hop": 1, "migration_barrier_eV": {"r²SCAN": 2.1, "PBEsol": 2.06, "RPBE": 1.96}}, "lowest_route_along_[11-4]": {"hops_in_a_repeat": 21, "repeat_A": {"[1-10]": 2.23, "[11-4]": 6.68}, "highest_hop": 2, "migration_barrier_eV": {"r²SCAN": 3.24, "PBEsol": 3.16, "RPBE": 3.01}}}, {"defect": "Ta as an interstitial, or on a site beside an interstitial Mo atom", "searched": {"PET-MAD": {"starts": 226, "forms": 175, "paths": 2944}, "r²SCAN": {"forms": 86, "paths": 25, "further_tops_looked_at": 61}}, "forms": [{"form": "A", "Ta": {"height_A": 0.78, "neighbours_A": {"Mo": [2.73, 2.73, 2.85, 2.85, 3.0, 3.01, 3.03, 3.08, 3.14, 3.29, 3.29, 3.4]}, "next_atom_beyond_those_A": 3.43, "Voronoi_volume_A3": 19.3, "from_the_nearest_Mo_site_A": 0.19, "Bader_charge_e": 0.73}, "Mo_atom_farthest_off_a_site": {"height_A": 0.7, "neighbours_A": {"Mo": [2.31, 2.44, 2.52, 2.69, 2.69, 2.87, 2.88, 2.89, 2.89, 2.89, 3.06]}, "next_atom_beyond_those_A": 3.85, "Voronoi_volume_A3": 14.3, "from_the_nearest_Mo_site_A": 1.7}, "Ta_to_that_A": 4.72, "host_atoms_well_off_their_sites": 1, "over_the_lowest_form_eV": {"r²SCAN": 0.0}}, {"form": "B", "Ta": {"height_A": 0.73, "neighbours_A": {"Mo": [2.73, 2.73, 2.87, 2.87, 2.98, 3.02, 3.08, 3.08, 3.19, 3.28, 3.33]}, "next_atom_beyond_those_A": 3.43, "Voronoi_volume_A3": 19.4, "from_the_nearest_Mo_site_A": 0.24, "Bader_charge_e": 0.73}, "Mo_atom_farthest_off_a_site": {"height_A": 0.66, "neighbours_A": {"Mo": [2.3, 2.45, 2.52, 2.7, 2.71, 2.87, 2.88, 2.88, 2.9, 2.94, 3.07]}, "next_atom_beyond_those_A": 3.8, "Voronoi_volume_A3": 14.5, "from_the_nearest_Mo_site_A": 1.66}, "Ta_to_that_A": 4.71, "host_atoms_well_off_their_sites": 2, "over_the_lowest_form_eV": {"r²SCAN": 0.1}}, {"form": "C", "Ta": {"height_A": 1.85, "neighbours_A": {"Mo": [2.65, 2.66, 2.7, 2.71, 2.72, 2.73, 2.84, 3.02, 3.2, 3.2, 3.23, 3.28]}, "next_atom_beyond_those_A": 3.7, "Voronoi_volume_A3": 17.0, "from_the_nearest_Mo_site_A": 0.12, "Bader_charge_e": 0.49}, "Mo_atom_farthest_off_a_site": {"height_A": 0.66, "neighbours_A": {"Mo": [2.31, 2.45, 2.54, 2.7, 2.71, 2.83, 2.89, 2.93, 2.95, 2.97, 3.05]}, "next_atom_beyond_those_A": 3.7, "Voronoi_volume_A3": 14.6, "from_the_nearest_Mo_site_A": 1.65}, "Ta_to_that_A": 3.7, "host_atoms_well_off_their_sites": 2, "over_the_lowest_form_eV": {"r²SCAN": 0.84}}, {"form": "D", "Ta": {"height_A": 1.85, "neighbours_A": {"Mo": [2.62, 2.66, 2.7, 2.71, 2.71, 2.72, 2.77, 2.81, 3.05, 3.19, 3.22, 3.25]}, "next_atom_beyond_those_A": 3.78, "Voronoi_volume_A3": 16.0, "from_the_nearest_Mo_site_A": 0.09, "Bader_charge_e": 0.44}, "Mo_atom_farthest_off_a_site": {"height_A": 0.67, "neighbours_A": {"Mo": [2.31, 2.45, 2.52, 2.69, 2.72, 2.88, 2.89, 2.89, 2.9, 2.95, 3.06]}, "next_atom_beyond_those_A": 3.78, "Voronoi_volume_A3": 14.5, "from_the_nearest_Mo_site_A": 1.67}, "Ta_to_that_A": 3.78, "host_atoms_well_off_their_sites": 2, "over_the_lowest_form_eV": {"r²SCAN": 0.9}}, {"form": "E", "Ta": {"height_A": 0.58, "neighbours_A": {"Mo": [2.74, 2.75, 2.8, 2.8, 2.92, 2.97, 3.03, 3.07, 3.07, 3.09, 3.1, 3.12, 3.12, 3.38, 3.38]}, "next_atom_beyond_those_A": 4.4, "Voronoi_volume_A3": 17.8, "from_the_nearest_Mo_site_A": 0.16, "Bader_charge_e": 0.76}, "Mo_atom_farthest_off_a_site": {"height_A": 1.58, "neighbours_A": {"Mo": [2.52, 2.54, 2.6, 2.65, 2.73, 2.78, 2.82, 2.84, 3.09], "Ta": [3.07]}, "next_atom_beyond_those_A": 3.31, "Voronoi_volume_A3": 15.6, "from_the_nearest_Mo_site_A": 1.42}, "Ta_to_that_A": 3.07, "host_atoms_well_off_their_sites": 6, "over_the_lowest_form_eV": {"r²SCAN": 0.93}}, {"form": "F", "Ta": {"height_A": 1.58, "neighbours_A": {"Mo": [2.52, 2.59, 2.63, 2.75, 2.8, 2.82, 2.91, 3.0, 3.06]}, "next_atom_beyond_those_A": 3.26, "Voronoi_volume_A3": 16.9, "from_the_nearest_Mo_site_A": 1.3, "Bader_charge_e": 0.57}, "Mo_atom_farthest_off_a_site": {"height_A": 0.38, "neighbours_A": {"Ta": [2.52], "Mo": [2.56, 2.64, 2.69, 2.71, 2.74, 2.86, 2.87, 2.97, 3.1, 3.16]}, "next_atom_beyond_those_A": 3.52, "Voronoi_volume_A3": 15.7, "from_the_nearest_Mo_site_A": 1.43}, "Ta_to_that_A": 2.52, "host_atoms_well_off_their_sites": 3, "over_the_lowest_form_eV": {"r²SCAN": 0.96}}, {"form": "G", "Ta": {"height_A": 1.84, "neighbours_A": {"Mo": [2.66, 2.67, 2.72, 2.75, 2.75, 2.76, 2.76, 2.84, 2.84, 3.06, 3.1, 3.1, 3.24]}, "next_atom_beyond_those_A": 4.32, "Voronoi_volume_A3": 15.5, "from_the_nearest_Mo_site_A": 0.21, "Bader_charge_e": 0.55}, "Mo_atom_farthest_off_a_site": {"height_A": 0.55, "neighbours_A": {"Mo": [2.48, 2.54, 2.56, 2.63, 2.8, 2.97, 3.01, 3.05], "Ta": [2.75]}, "next_atom_beyond_those_A": 3.21, "Voronoi_volume_A3": 16.3, "from_the_nearest_Mo_site_A": 1.37}, "Ta_to_that_A": 2.75, "host_atoms_well_off_their_sites": 2, "over_the_lowest_form_eV": {"r²SCAN": 1.14}}, {"form": "H", "Ta": {"height_A": 2.29, "neighbours_A": {"Mo": [2.66, 2.67, 2.73, 2.74, 2.74, 2.8, 2.82, 2.88, 2.91, 3.0, 3.08, 3.19, 3.45]}, "next_atom_beyond_those_A": 4.33, "Voronoi_volume_A3": 16.1, "from_the_nearest_Mo_site_A": 0.29, "Bader_charge_e": 0.58}, "Mo_atom_farthest_off_a_site": {"height_A": 1.58, "neighbours_A": {"Mo": [2.53, 2.57, 2.6, 2.61, 2.73, 2.77, 2.82, 2.84, 3.08, 3.11, 3.29, 3.3]}, "next_atom_beyond_those_A": 3.97, "Voronoi_volume_A3": 15.6, "from_the_nearest_Mo_site_A": 1.41}, "Ta_to_that_A": 4.36, "host_atoms_well_off_their_sites": 4, "over_the_lowest_form_eV": {"r²SCAN": 1.19}}], "lowest_form_over_the_lowest_state_of_Ta_here_eV": {"r²SCAN": 0.66, "PBEsol": 0.71, "RPBE": 0.65}, "main_hops": [{"hop": 1, "between_forms": ["F", "C"], "atoms_that_move_A": [["Ta", 1.5], ["Mo", 1.32]], "Ta_at_the_top": {"height_A": 1.7, "neighbours_A": {"Mo": [2.65, 2.65, 2.68, 2.72, 2.74, 2.79, 2.89, 3.02, 3.04]}, "next_atom_beyond_those_A": 3.52, "Voronoi_volume_A3": 17.6, "Bader_charge_e": 0.5}, "top_over_its_two_ends_eV": {"r²SCAN": [0.51, 0.63]}, "top_over_the_lowest_form_eV": {"r²SCAN": 1.47}}, {"hop": 2, "between_forms": ["G", "D"], "atoms_that_move_A": [["Mo", 1.46], ["Mo", 1.39], ["Mo", 0.94]], "Mo_at_the_top": {"height_A": 0.65, "neighbours_A": {"Mo": [2.34, 2.41]}, "next_atom_beyond_those_A": 2.67, "Voronoi_volume_A3": 16.3, "Bader_charge_e": -0.1}, "top_over_its_two_ends_eV": {"r²SCAN": [0.43, 0.68]}, "top_over_the_lowest_form_eV": {"r²SCAN": 1.57}}, {"hop": 3, "between_forms": ["H", "E"], "atoms_that_move_A": [["Mo", 2.57], ["Ta", 2.51], ["Mo", 1.51], ["Mo", 1.18], ["Mo", 1.0], ["Mo", 1.0]], "Ta_at_the_top": {"height_A": 1.17, "neighbours_A": {"Mo": [2.63, 2.73, 2.76, 2.88, 2.93, 2.96, 3.0, 3.07, 3.16, 3.31, 3.35]}, "next_atom_beyond_those_A": 3.7, "Voronoi_volume_A3": 19.5, "Bader_charge_e": 0.65}, "top_over_its_two_ends_eV": {"r²SCAN": [1.88, 2.14]}, "top_over_the_lowest_form_eV": {"r²SCAN": 3.07}}], "lowest_route_along_[1-10]": {"hops_in_a_repeat": 10, "repeat_A": {"[1-10]": 4.46, "[11-4]": 0.0}, "highest_hop": 2, "migration_barrier_eV": {"r²SCAN": 1.57, "PBEsol": 1.5, "RPBE": 1.43}}, "lowest_route_along_[11-4]": {"hops_in_a_repeat": 18, "repeat_A": {"[1-10]": 2.23, "[11-4]": 6.68}, "highest_hop": 3}}], "result": {"in the perfect crystal": {"carried_in_r²SCAN_by": "Ta in place of Mo, with one Mo vacancy", "activation_energy_eV": {"r²SCAN": 4.49, "PBEsol": 4.29, "RPBE": 4.02}}, "along [1-10]": {"carried_in_r²SCAN_by": "Ta as an interstitial, or on a site beside an interstitial Mo atom", "activation_energy_eV": {"r²SCAN": 2.24, "PBEsol": 2.21, "RPBE": 2.08}}, "along [11-4]": {"carried_in_r²SCAN_by": "Ta as an interstitial, or on a site beside an interstitial Mo atom", "activation_energy_eV": {"r²SCAN": 3.73, "PBEsol": 3.61, "RPBE": 3.38}}, "segregation_energy_eV_negative_if_bound": {"r²SCAN": -0.36, "PBEsol": -0.35, "RPBE": -0.34}, "easiest_top_over_the_lowest_state_in_the_perfect_crystal_eV": {"r²SCAN": 1.87, "PBEsol": 1.86, "RPBE": 1.75}, "easiest_direction_less_the_perfect_crystal_eV": {"r²SCAN": -2.25, "PBEsol": -2.08, "RPBE": -1.93}, "agreement": "The methods agree on the sign. In r²SCAN, PBEsol and RPBE the activation energy is lower along the boundary. They span 0.32 eV, or 14% of the largest.", "with_the_segregation_energy_counted": {"about": "That difference plus the segregation energy is the change in the activation energy of the flux of Ta, while it's dilute and in equilibrium with the perfect crystal. A strongly bound one soon fills its sites, and then gains less.", "easiest_direction_less_the_perfect_crystal_eV": {"r²SCAN": -2.61, "PBEsol": -2.44, "RPBE": -2.27}, "agreement": "The methods agree on the sign. In r²SCAN, PBEsol and RPBE that flux has a lower activation energy along the boundary. They span 0.34 eV, or 13% of the largest."}, "log10_rates": {"about": "The common logarithm of (kT/h) exp(−E/kT), per second, with that activation energy as E. The prefactor is assumed, and entropies and correlation are left out, so it may be off by a few powers of ten.", "at_100_C": {"easiest direction": {"r²SCAN": -17.4, "PBEsol": -17.0, "RPBE": -15.2, "spread": 2.2}, "perfect crystal": {"r²SCAN": -47.8, "PBEsol": -45.1, "RPBE": -41.4, "spread": 6.4}}, "at_400_C": {"easiest direction": {"r²SCAN": -3.6, "PBEsol": -3.4, "RPBE": -2.4, "spread": 1.2}, "perfect crystal": {"r²SCAN": -20.5, "PBEsol": -19.0, "RPBE": -17.0, "spread": 3.5}}}}, "structures": {"of": "Ta as an interstitial, or on a site beside an interstitial Mo atom, at the boundary, relaxed in r²SCAN", "cell_A": [[6.6838, 6.6838, 0.0], [-6.6838, 6.6838, 0.0], [0.0, 0.0, 25.7116]], "boundary_at_z_A": 12.86, "symbols": "Mo Mo Mo Mo Mo Mo Mo Mo Mo Mo Mo Mo Mo Mo Mo Mo Mo Mo Mo Mo Mo Mo Mo Mo Mo Mo Mo Mo Mo Mo Mo Mo Mo Mo Mo Mo Mo Mo Mo Mo Mo Mo Mo Mo Mo Mo Mo Mo Mo Mo Mo Mo Mo Mo Mo Mo Mo Mo Mo Mo Mo Mo Mo Mo Mo Mo Mo Mo Mo Mo Mo Mo Mo Mo Mo Mo Mo Mo Mo Mo Mo Mo Mo Mo Mo Mo Mo Mo Mo Mo Mo Mo Mo Mo Mo Mo Mo Mo Mo Mo Mo Mo Mo Mo Mo Mo Mo Mo Mo Mo Mo Mo Mo Mo Mo Mo Mo Mo Mo Mo Mo Mo Mo Mo Mo Mo Mo Mo Mo Mo Mo Mo Mo Mo Mo Mo Mo Mo Mo Mo Mo Mo Mo Mo Ta", "lowest_form_A": [[-0.0, 12.56, 0.52], [2.23, 11.04, 0.55], [-0.0, 9.53, 0.97], [2.23, 8.12, 1.78], [-0.0, 11.94, 23.91], [-0.0, 6.87, 24.62], [2.23, 8.35, 24.92], [2.23, 5.87, 0.52], [4.46, 4.36, 0.55], [2.23, 2.85, 0.97], [4.46, 1.44, 1.78], [2.23, 5.26, 23.91], [2.23, 0.19, 24.62], [4.46, 1.66, 24.92], [4.46, 12.56, 0.52], [6.68, 11.04, 0.55], [4.46, 9.53, 0.97], [6.68, 8.12, 1.78], [4.46, 11.94, 23.91], [4.46, 6.87, 24.62], [6.68, 8.35, 24.92], [2.23, 13.3, 2.26], [-0.0, 11.73, 2.82], [2.22, 10.29, 3.23], [-0.0, 8.81, 3.78], [2.23, 7.34, 4.34], [2.23, 12.52, 4.84], [-0.0, 11.03, 5.36], [2.22, 9.54, 5.89], [-0.0, 8.06, 6.4], [-0.0, 13.24, 6.93], [2.23, 11.76, 7.46], [0.0, 10.28, 7.99], [2.2, 8.79, 8.5], [0.0, 7.32, 9.03], [-0.01, 12.47, 9.54], [2.23, 11.03, 10.13], [0.0, 9.55, 10.64], [2.23, 8.13, 11.06], [2.23, 13.19, 11.74], [-0.03, 11.74, 12.08], [2.18, 7.44, 13.4], [-0.03, 8.98, 13.41], [4.44, 8.93, 13.44], [-0.0, 6.76, 15.2], [2.22, 8.31, 15.72], [0.02, 9.77, 16.12], [2.21, 11.24, 16.69], [0.0, 12.7, 17.26], [0.0, 7.55, 17.78], [2.22, 9.02, 18.29], [0.0, 10.52, 18.81], [2.23, 11.99, 19.33], [2.23, 6.8, 19.87], [0.0, 8.29, 20.39], [2.22, 9.78, 20.9], [0.0, 11.25, 21.41], [2.23, 12.75, 21.96], [2.23, 7.55, 22.46], [0.0, 9.03, 23.04], [2.23, 10.51, 23.51], [4.46, 6.61, 2.26], [2.23, 5.05, 2.82], [4.46, 3.6, 3.23], [2.23, 2.12, 3.78], [4.45, 0.65, 4.34], [4.45, 5.83, 4.84], [2.23, 4.34, 5.35], [4.46, 2.86, 5.89], [2.23, 1.37, 6.4], [2.23, 6.57, 6.93], [4.45, 5.08, 7.46], [2.24, 3.59, 7.95], [4.48, 2.11, 8.49], [2.23, 0.61, 9.02], [2.24, 5.83, 9.55], [4.45, 4.34, 10.11], [2.28, 2.83, 10.53], [4.44, 1.45, 11.04], [4.46, 6.5, 11.74], [2.22, 5.03, 12.06], [4.52, 0.79, 13.38], [2.29, 2.28, 13.44], [4.45, 3.82, 13.88], [2.29, 5.25, 14.73], [2.23, 0.07, 15.15], [4.46, 1.63, 15.73], [2.28, 3.06, 16.2], [4.48, 4.55, 16.71], [2.24, 6.04, 17.28], [2.23, 0.85, 17.78], [4.48, 2.34, 18.29], [2.25, 3.82, 18.84], [4.46, 5.31, 19.33], [4.45, 0.12, 19.87], [2.23, 1.6, 20.39], [4.46, 3.09, 20.9], [2.23, 4.57, 21.42], [4.46, 6.07, 21.96], [4.46, 0.86, 22.47], [2.23, 2.35, 23.03], [4.46, 3.83, 23.51], [6.68, 13.3, 2.26], [4.45, 11.73, 2.82], [6.68, 10.29, 3.23], [4.45, 8.8, 3.78], [6.68, 7.33, 4.34], [6.68, 12.52, 4.84], [4.45, 11.02, 5.35], [6.68, 9.54, 5.87], [4.44, 8.05, 6.4], [4.45, 13.26, 6.93], [6.68, 11.78, 7.42], [4.43, 10.27, 7.96], [6.68, 8.78, 8.44], [4.44, 7.3, 9.02], [4.44, 12.52, 9.55], [6.68, 11.06, 9.88], [4.38, 9.52, 10.56], [6.68, 7.99, 10.92], [6.69, 13.21, 11.69], [4.48, 11.74, 12.08], [6.69, 7.57, 13.39], [6.69, 10.19, 12.16], [6.7, 10.6, 14.43], [4.43, 11.95, 14.72], [4.47, 6.75, 15.16], [6.69, 8.28, 15.78], [4.4, 9.75, 16.18], [6.69, 11.26, 16.84], [4.44, 12.72, 17.28], [4.46, 7.53, 17.78], [6.68, 9.02, 18.32], [4.44, 10.51, 18.83], [6.69, 12.0, 19.36], [6.69, 6.8, 19.87], [4.45, 8.28, 20.39], [6.68, 9.78, 20.91], [4.45, 11.25, 21.42], [6.68, 12.76, 21.96], [6.68, 7.55, 22.46], [4.46, 9.03, 23.03], [6.68, 10.51, 23.51], [-0.02, 11.95, 14.65], [2.22, 10.51, 13.64]], "top_of_the_easiest_route_A": [[0.0, 12.56, 0.52], [2.23, 11.04, 0.55], [0.0, 9.53, 0.97], [2.23, 8.12, 1.78], [0.0, 11.94, 23.91], [0.0, 6.87, 24.62], [2.23, 8.35, 24.92], [2.23, 5.87, 0.52], [4.46, 4.36, 0.55], [2.23, 2.85, 0.97], [4.46, 1.44, 1.78], [2.23, 5.26, 23.91], [2.23, 0.19, 24.62], [4.46, 1.66, 24.92], [4.46, 12.56, 0.52], [6.68, 11.04, 0.55], [4.46, 9.53, 0.97], [6.68, 8.12, 1.78], [4.46, 11.94, 23.91], [4.46, 6.87, 24.62], [6.68, 8.35, 24.92], [2.23, 13.31, 2.25], [-0.0, 11.75, 2.83], [2.22, 10.31, 3.22], [-0.01, 8.84, 3.78], [2.22, 7.37, 4.34], [2.22, 12.56, 4.84], [-0.01, 11.07, 5.35], [2.22, 9.59, 5.87], [-0.02, 8.11, 6.4], [-0.01, 13.31, 6.95], [2.22, 11.85, 7.41], [-0.02, 10.34, 7.94], [2.22, 8.85, 8.44], [-0.02, 7.36, 9.01], [-0.02, 12.6, 9.6], [2.25, 11.14, 9.86], [-0.03, 9.55, 10.48], [2.17, 8.21, 11.01], [2.18, 13.37, 11.67], [-0.97, 11.46, 12.2], [2.21, 7.5, 13.38], [-0.07, 8.9, 13.44], [1.84, 10.77, 12.21], [2.34, 10.33, 14.45], [-0.01, 6.71, 15.17], [2.25, 8.17, 15.8], [-0.02, 9.65, 16.24], [2.24, 11.19, 16.82], [0.01, 7.46, 17.79], [2.25, 8.96, 18.33], [-0.0, 10.45, 18.83], [2.23, 11.95, 19.35], [2.24, 6.75, 19.87], [0.0, 8.24, 20.39], [2.24, 9.74, 20.91], [0.0, 11.22, 21.42], [2.23, 12.73, 21.96], [2.23, 7.52, 22.47], [0.0, 9.01, 23.03], [2.23, 10.5, 23.52], [4.45, 6.63, 2.26], [2.22, 5.07, 2.83], [4.45, 3.63, 3.22], [2.22, 2.15, 3.78], [4.45, 0.69, 4.34], [4.45, 5.87, 4.84], [2.22, 4.39, 5.36], [4.44, 2.91, 5.88], [2.21, 1.43, 6.4], [2.22, 6.62, 6.93], [4.45, 5.15, 7.44], [2.2, 3.67, 7.97], [4.43, 2.17, 8.48], [2.21, 0.72, 9.02], [2.21, 5.9, 9.55], [4.43, 4.44, 9.98], [2.21, 2.96, 10.61], [4.47, 1.57, 11.06], [4.36, 6.84, 11.6], [2.37, 5.09, 12.1], [4.39, 0.71, 13.37], [2.17, 2.28, 13.45], [4.38, 3.63, 14.08], [2.19, 5.18, 14.68], [2.26, 0.0, 15.15], [4.44, 1.53, 15.75], [2.2, 2.99, 16.18], [4.46, 4.5, 16.71], [2.24, 5.96, 17.27], [2.22, 0.8, 17.78], [4.44, 2.28, 18.3], [2.24, 3.77, 18.82], [4.46, 5.26, 19.34], [4.46, 0.08, 19.88], [2.23, 1.56, 20.4], [4.46, 3.06, 20.91], [2.23, 4.54, 21.42], [4.46, 6.04, 21.96], [4.46, 0.84, 22.47], [2.23, 2.33, 23.04], [4.46, 3.82, 23.51], [6.68, 13.31, 2.25], [4.45, 11.76, 2.82], [6.68, 10.31, 3.23], [4.45, 8.84, 3.78], [6.68, 7.37, 4.34], [6.68, 12.55, 4.84], [4.45, 11.07, 5.35], [6.68, 9.59, 5.88], [4.45, 8.12, 6.39], [4.45, 13.32, 6.93], [6.67, 11.83, 7.46], [4.47, 10.35, 7.95], [6.68, 8.88, 8.49], [4.44, 7.4, 8.99], [4.46, 12.62, 9.55], [6.69, 11.13, 10.17], [4.43, 9.68, 10.56], [6.65, 8.28, 11.01], [6.68, 13.27, 11.73], [4.39, 11.78, 12.09], [6.68, 7.42, 13.27], [4.48, 8.98, 13.45], [6.7, 10.47, 13.87], [4.54, 11.87, 14.75], [4.45, 6.66, 15.09], [6.7, 8.22, 15.66], [4.54, 9.65, 16.23], [6.71, 11.16, 16.72], [4.47, 12.66, 17.29], [4.48, 7.46, 17.77], [6.7, 8.96, 18.3], [4.48, 10.45, 18.83], [6.69, 11.94, 19.34], [6.69, 6.75, 19.87], [4.47, 8.24, 20.39], [6.7, 9.74, 20.9], [4.46, 11.22, 21.43], [6.69, 12.73, 21.96], [6.69, 7.53, 22.47], [4.46, 9.01, 23.03], [6.69, 10.5, 23.52], [-0.0, 12.66, 17.26], [0.05, 11.82, 14.64]]}, "notes_on_the_results": {"doubts": ["For Ta in place of Mo, with one Mo vacancy, at the boundary: at its highest point along [1-10] the two sides have sheared by 0.5 Å, which one defect couldn't do to a wide boundary, so that barrier may depend on the cell's width.", "For Ta as an interstitial, or on a site beside an interstitial Mo atom, at the boundary: its highest hop along [11-4] moves 6 atoms at once, by 9.8 Å in all, in a cell only 9.5 Å wide, so its barrier may depend on that width."]}, "run_times": ["search for forms and paths on the learned potential PET-MAD, 44 runs (127 to 145 atoms): 2 to 3,267 s each on 8 vCPUs (AMD EPYC, Intel Xeon).", "search for forms and paths on the learned potential PET-MAD, 3 runs (143 to 145 atoms): 76 to 5,250 s each on 16 vCPUs (AMD EPYC, Intel Xeon).", "force constants on the learned potential PET-MAD, from which DFT's optimiser starts, 42 runs (143 to 145 atoms): 35 to 305 s each on 8 vCPUs (AMD EPYC, AMD EPYC 9755, Intel Xeon).", "r²SCAN relaxations of forms, paths and saddles in the DFT code, 47 runs (143 to 145 atoms): 13 to 363 s each on one H100.", "r²SCAN single point, with a search for lower electronic states, in the DFT code, 26 runs (127 to 145 atoms): 33 to 50 s each on one H100.", "PBEsol stresses of the perfect crystal, for its lattice, in the DFT code (1 atoms): 5 s on 16 vCPUs (AMD EPYC).", "PBEsol single point, with a search for lower electronic states, in the DFT code, 12 runs (127 to 145 atoms): 20 to 31 s each on one H100.", "RPBE stresses of the perfect crystal, for its lattice, in the DFT code (1 atoms): 4 s on 16 vCPUs (AMD EPYC).", "RPBE single point, with a search for lower electronic states, in the DFT code, 12 runs (127 to 145 atoms): 17 to 34 s each on one H100.", "r²SCAN relaxations of forms, paths and saddles in the DFT code, 9 runs (127 to 145 atoms): 218 to 15,237 s each on 8 vCPUs (AMD EPYC, AMD EPYC 9755, Intel Xeon 6975P-C).", "r²SCAN single point, with a search for lower electronic states, in the DFT code (144 atoms): 36 s on one H200.", "PBEsol single point, with a search for lower electronic states, in the DFT code (144 atoms): 20 s on one H200.", "RPBE single point, with a search for lower electronic states, in the DFT code (144 atoms): 20 s on one H200.", "r²SCAN single point, with a search for lower electronic states, in the DFT code (128 atoms): 265 s on 16 vCPUs (AMD EPYC).", "PBEsol single point, with a search for lower electronic states, in the DFT code (128 atoms): 143 s on 16 vCPUs (AMD EPYC).", "RPBE single point, with a search for lower electronic states, in the DFT code (128 atoms): 108 s on 16 vCPUs (AMD EPYC)."]}